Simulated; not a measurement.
{"property": "core-level binding energies and their shifts (XPS)", "molecule": "Ge(hmds)2", "molecule_name": "bis(bis(trimethylsilyl)amido)germanium", "structure_from": "One conformer of a single free molecule, which r²SCAN+rVV10 in our DFT code relaxed from the learned potential OrbMol's. Some such vapours are largely dimers, and some of these compounds may never have been made.", "series": ["Core levels of compounds of Ge, as free molecules, changing the ligands"], "definition": "A binding energy is the energy that takes one electron out of that atom's core shell, with the other electrons relaxed and the nuclei held, as in the main line of an X-ray photoelectron spectrum (XPS). It counts from the vacuum level. A shift is this line less the other, so that a positive one is a higher binding energy. Its initial-state part is the change in the depth of the shell's Kohn–Sham level without a hole, and its final-state part is the rest, which is negative where the hole is better screened. Satellites, multiplets and vibrations are left out.", "method": "Plane-wave PAW DFT in VASP 6.6.1, in r²SCAN, HSE06, RPBE and PBEsol, all on that one structure, with a cutoff of 450 eV, real-space projectors, Gaussian smearing of 0.05 eV and a cube 21 Å wide, with the Coulomb kernel cut off. The PAW files are Ge_d, C, Si_GW, N_GW and H. Each energy is the difference of two self-consistent total energies, with and without the hole (ΔSCF). The hole is spherical and has no spin, and the rest of the core is frozen. The runs have no spin. The electron leaves the molecule. With a hole the bands' fillings are held, with few or no empty bands, so VASP's warnings of too few bands and of their order are expected. The energy is minimised until a step gains under 3 meV, or for at most 40 steps (twice, if those still gain over 30), in PBEsol from the ground state's orbitals, and then in each other functional from the last one's. That aims at the state which grows out of the ground state, though where the hole pulls an empty level down, electrons can drift into it. Ge's 3d shell is in the valence, so a hole in its 3p shell stands in for one in 3d. Charges are Bader's, from critic2, and count the hole's own. They're only a rough guide to a shift, since a hole makes its atom's basin swell, and the border between two atoms of one element moves easily.", "scale": "The calculation gives only differences, so each functional is made to match one measured line of each element, which no shift depends on: Ge 3d5/2 at 36.85 eV in GeH4 gas (our estimate from the unresolved doublet's 36.9 eV in Perry and Jolly, 1973, on a later calibration); C 1s at 290.84 eV in CH4 gas (as given by Wang and Chong, 2025); Si 2p3/2 at 107.1 eV in SiH4 gas (our estimate from the 107.3 eV that Ozaki et al., 2016 give for Si 2p, which we take for the doublet's centre); N 1s at 405.52 eV in NH3 gas (as given by Jana and Herbert, 2023).", "known_errors": "Our lab check was on free molecules. r²SCAN missed 90 measured shifts between two gases or two atoms of one by 0.14 eV on average, or 7% of their mean size (HSE06 by 0.16 eV, RPBE by 0.21 eV and PBEsol by 0.17 eV), and by 0.8 at most, and had the right sign in 86 of the 86 of 0.2 eV or more. That met our own marks. On the molecules by which we chose the PAW files, r²SCAN's shifts differed on average from those of all-electron PySCF, whose whole core relaxes, by 0.04 eV for Ge (1%; 5 molecules; 0.10 eV in the final-state part alone), 0.05 eV for C (1%; 10 molecules; 0.03 eV in the final-state part alone), 0.18 eV for Si (7%; 6 molecules; 0.11 eV in the final-state part alone) and 0.04 eV for N (1%; 8 molecules; 0.02 eV in the final-state part alone). A line also depends on its structure: bonds 0.02 Å shorter moved one molecule's Hf 4f by 0.22 eV.", "lines": [{"line": "Ge 3d5/2", "atom": "Ge1", "which_is": "Ge bonded to 2 N", "atoms_like_it_with_itself": 1, "bond_lengths_ang": {"N": [1.88, 1.88]}, "binding_energy_eV": {"r²SCAN": 35.6, "HSE06": 35.81, "RPBE": 35.52, "PBEsol": 35.56}, "shifts": [{"from": "free GeH4's Ge bonded to 4 H", "eV": {"r²SCAN": -1.25, "HSE06": -1.04, "RPBE": -1.33, "PBEsol": -1.29}, "initial-state_part_in_r²SCAN_eV": -0.18, "final-state_part_in_r²SCAN_eV": -1.07}], "in_r²SCAN": {"bader_charge_without_and_with_the_hole_e": [1.08, 1.36]}}, {"line": "C 1s", "atom": "C2", "which_is": "C bonded to 3 H and Si", "atoms_like_it_with_itself": 12, "bond_lengths_ang": {"H": [1.09, 1.09, 1.09], "Si": [1.87]}, "binding_energy_eV": {"r²SCAN": 289.36, "HSE06": 289.37, "RPBE": 289.3, "PBEsol": 289.39}, "shifts": [{"from": "free CH4's C bonded to 4 H", "eV": {"r²SCAN": -1.49, "HSE06": -1.47, "RPBE": -1.54, "PBEsol": -1.45}, "initial-state_part_in_r²SCAN_eV": -0.25, "final-state_part_in_r²SCAN_eV": -1.24}], "in_r²SCAN": {"bader_charge_without_and_with_the_hole_e": [-0.71, -1.41], "range_of_the_like_atoms'_initial-state_shifts_from_this_one_eV": [-0.03, 0.1]}}, {"line": "Si 2p3/2", "atom": "Si3", "which_is": "Si bonded to N and 3 C", "atoms_like_it_with_itself": 4, "bond_lengths_ang": {"N": [1.75], "C": [1.87, 1.87, 1.88]}, "binding_energy_eV": {"r²SCAN": 105.72, "HSE06": 105.73, "RPBE": 105.61, "PBEsol": 105.7}, "shifts": [{"from": "free SiH4's Si bonded to 4 H", "eV": {"r²SCAN": -1.38, "HSE06": -1.37, "RPBE": -1.49, "PBEsol": -1.4}, "initial-state_part_in_r²SCAN_eV": -0.39, "final-state_part_in_r²SCAN_eV": -0.99}], "in_r²SCAN": {"bader_charge_without_and_with_the_hole_e": [2.87, 2.15]}}, {"line": "N 1s", "atom": "N4", "which_is": "N bonded to 2 Si and Ge", "atoms_like_it_with_itself": 2, "bond_lengths_ang": {"Si": [1.75, 1.76], "Ge": [1.88]}, "binding_energy_eV": {"r²SCAN": 402.2, "HSE06": 402.25, "RPBE": 402.1, "PBEsol": 402.36}, "shifts": [{"from": "free NH3's N bonded to 3 H", "eV": {"r²SCAN": -3.32, "HSE06": -3.27, "RPBE": -3.42, "PBEsol": -3.16}, "initial-state_part_in_r²SCAN_eV": -0.51, "final-state_part_in_r²SCAN_eV": -2.81}], "in_r²SCAN": {"bader_charge_without_and_with_the_hole_e": [-2.07, -1.61]}}], "agreement_of_the_functionals": {"shifts_whose_sign_they_agree_on": 4, "shifts_whose_sign_they_disagree_on": 0, "their_mean_span": "0.19 eV, or 10% of the shifts' mean size"}, "structure": {"about": "In Å. The atoms with lines are numbered.", "atoms": ["Ge1 0.00 0.00 0.00", "C2 -2.24 -0.85 2.56", "Si3 -2.49 -1.79 0.97", "N4 -0.97 1.52 0.56", "C -4.24 -1.55 0.34", "C -2.32 -3.60 1.44", "N -1.28 -1.36 -0.22", "Si -0.88 -2.45 -1.53", "C -0.02 -1.51 -2.91", "C -2.43 -3.19 -2.28", "C 0.27 -3.82 -0.99", "H -4.48 -2.27 -0.45", "H -4.43 -0.55 -0.05", "H -4.95 -1.72 1.16", "H -3.07 -3.83 2.20", "H -1.34 -3.80 1.87", "H -2.48 -4.29 0.61", "H -2.99 -1.17 3.29", "H -1.26 -1.08 2.99", "H -2.31 0.23 2.45", "H -0.63 -0.67 -3.27", "H 0.15 -2.18 -3.75", "H 0.95 -1.11 -2.61", "H -2.99 -3.83 -1.59", "H -2.15 -3.81 -3.14", "H -3.11 -2.41 -2.64", "H -0.18 -4.48 -0.25", "H 0.57 -4.43 -1.84", "H 1.18 -3.40 -0.55", "C 1.03 1.44 2.76", "Si -0.06 2.52 1.67", "C -1.21 3.45 2.82", "C 1.07 3.73 0.79", "Si -2.39 2.14 -0.24", "C -3.91 2.13 0.87", "C -2.12 3.91 -0.78", "C -2.75 1.20 -1.82", "H 1.52 2.06 3.51", "H 0.44 0.69 3.30", "H 1.81 0.92 2.20", "H -1.85 4.17 2.31", "H -0.61 4.01 3.55", "H -1.85 2.76 3.38", "H 0.52 4.46 0.20", "H 1.75 3.19 0.11", "H 1.69 4.27 1.51", "H -4.11 1.16 1.32", "H -3.80 2.85 1.67", "H -4.79 2.41 0.29", "H -1.93 4.60 0.04", "H -1.29 3.99 -1.48", "H -3.02 4.27 -1.30", "H -1.91 1.30 -2.52", "H -3.62 1.64 -2.31", "H -2.93 0.14 -1.68"]}, "run_times": ["the ground state of a molecule in VASP, in PBEsol and then RPBE and then r²SCAN and then HSE06 (55 atoms): 841 s on 16 vCPUs (AMD EPYC).", "a core hole of a molecule in VASP, in PBEsol and then RPBE and then r²SCAN and then HSE06, 4 runs (55 atoms): 617 to 936 s each on 16 vCPUs (AMD EPYC)."]}